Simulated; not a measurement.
{"formula": "Cs2TlInI6", "space_group": "R-3", "property": "electric field gradients and quadrupole couplings", "method": {"name": "r²SCAN+rVV10", "program": "dft", "known_error": "In our tests on 74 crystals, 83 quadrupole couplings of various elements lay typically 10% from the measured ones, and within 25% four times in five, though small ones can be far off."}, "notes": ["The gradients are for atoms at rest. Vzz is the tensor's principal value of largest size. A coupling is the size of eQVzz/h, for the isotope's tabulated quadrupole moment Q (Stone, IAEA, INDC(NDS)-0833, 2021).", "Spin–orbit coupling is left out, which can move the gradients at and beside Tl, In and I. In our tests it moved some heavy elements' by next to nothing, and Bi's in Bi₂Se₃ by over half.", "We haven't compared a gradient at Tl with measurement, so the known error doesn't cover it.", "The remaining notes are on the crystal's structure and ground state.", "Without spin–orbit coupling, the gap in r²SCAN+rVV10 of a halide of Tl or Pb is typically about 10% too narrow.", "With spin–orbit coupling a gap in r²SCAN+rVV10 is usually too narrow, so it needn't be nearer the real one than the gap without."], "structure": {"cell": {"a": 8.905, "c": 19.981}, "sites": [["Cs", "6c", 0, 0, 0.2469], ["Tl", "3a", 0, 0, 0], ["In", "3b", 0, 0, 0.5], ["I", "18f", 0.032, 0.4498, 0.2503]], "relaxed_in": "r²SCAN+rVV10", "starting_structure": "a calculated one from the Alexandria database"}, "values": {"sites": {"Cs": {"Vzz_1e21_V_per_m2": 2.01, "asymmetry": 0.0, "isotope": "133Cs", "quadrupole_coupling_size_MHz": 0.167, "highest_NQR_line_MHz": 0.036}, "Tl": {"Vzz_1e21_V_per_m2": 4.5, "asymmetry": 0.0}, "In": {"Vzz_1e21_V_per_m2": 0.24, "asymmetry": 0.0, "isotope": "115In", "quadrupole_coupling_size_MHz": 4.47, "highest_NQR_line_MHz": 0.744}, "I": {"Vzz_1e21_V_per_m2": 41.3, "asymmetry": 0.05, "Vzz_axis": "towards a neighbouring In", "isotope": "127I", "quadrupole_coupling_size_MHz": 687, "highest_NQR_line_MHz": 206}}}, "ground_state": {"method": "r²SCAN+rVV10", "program": "dft", "energy_above_hull_meV_per_atom": 28, "magnetic_order": "none"}, "notes_on_the_results": {"notes": ["Among the atoms of I, Vzz lies along 3 different directions.", "By Löwdin's projections, I's p orbital along the axis of Vzz holds 1.55 electrons, and the two across it 1.87 each on average. These counts move charge from anions to cations, so they compare only between sites with like neighbours, and to about 0.03 electron. In our tests such counts followed large changes of a gradient, but not always those of about 10%."]}, "run_times": {"this_property": ["r²SCAN+rVV10 single point with electric field gradients (10 atoms, 98 k-points): 47 s on 4 vCPUs (Intel Xeon).", "r²SCAN+rVV10 single point (10 atoms, 98 k-points): 63 s on 4 vCPUs (Intel Xeon).", "Together these used 7.3 vCPU-minutes."]}}